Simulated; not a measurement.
{"film": "amorphous In–Ga oxide (In:Ga = 3:1)", "defect": "one H in an oxygen vacancy", "method": "Plane-wave PAW DFT in VASP 6.6.1, with the potentials In_d, Ga_d_GW, Zn, O and H, at 450 eV, in a periodic amorphous cell of about 72 metal atoms, made self-consistent at the one k-point (¼, ¼, ¼). Each run begins with a rough one in PBEsol, which in a charged cell gives a BRMIX warning, as it starts from neutral atoms. Every run is a single point at a structure that r²SCAN relaxed in our DFT code, in a cell that a learned potential had quenched. A defect's structure is a minimum from a search about one site. It needn't be the lowest there, nor its charge the stable one. The cell has one defect for about 100 O, and a uniform background cancels any charge. Its O are matched to the perfect film's by the least movement, which also names any vacant site, and a distance from the defect is from the nearest of that site and its H. r²SCAN and LAK are meta-GGAs, and HSE06 is a screened hybrid. A quadrupole coupling, as NMR sees it, is C_Q = eQV_zz/h, where V_zz is the largest principal value in size of the electric field gradient at the nucleus, with the atoms at rest and no spin. η is that tensor's asymmetry, from 0 to 1, and near 1 the sign of C_Q means little. Q is 2.85783 for ²H, −25.58 for ¹⁷O, 772 for ¹¹⁵In, 107 for ⁷¹Ga and 122 for ⁶⁷Zn, in mb (Pyykkö, Mol. Phys. 116, 1328, 2018), the last good to 8%. The cores are frozen, so their polarisation is left out. The atoms described are any H, any hydroxyl's O, the nearest metal to any H on metal and, where electrons are trapped, the nearby metal or pair of metals whose spheres gain most s electrons in r²SCAN. Beside an H, those must also match the metals that hold the electrons in our DFT code. If that leaves no O or no metal, the most changed one is added, which is that within 4 Å whose 1s level the defect moves most, up or down. In, Ga and Zn count as bonded to O within 2.65, 2.35 and 2.5 Å, and to H within 2.45, 2.2 and 2.25, and H to O within 1.3.", "film's_making": "The film is modelled by 8 cubic, periodic and stoichiometric cells of 180 atoms, with no surface and no hydrogen of their own. A learned potential cooled each from a melt, at 10 K/ps from 1,900 to 700 K, at no pressure. r²SCAN relaxed the cells to zero pressure, though a cube keeps a shear stress of about 1 GPa, and aged them: it put a vacancy (neutral, and +2) or a proton at each O, or a hydride beside each metal atom, relaxed, undid that and relaxed again, and kept any form that was over 0.04 eV lower with no O–O or metal–metal bond. A wider search can still find lower ones. A sputtered or ALD film isn't made so, and its structure may differ.", "known_errors": "Against PySCF's r²SCAN with all electrons in 11 small molecules, the gradients at In, Ga and Zn were on average 10 to 12% too small with the usual potentials, and 2 to 4% with semicore ones, which free the next s and p shells. With either they were about 4% too small at O, and 3% too large at H. In four cells of amorphous InGaZnO₄, semicore potentials raised In's by 10%, Ga's by 9% and Zn's by 4%. No value here is corrected for that. In five defects' cells with the usual potentials, a cutoff of 600 eV or four k-points moved an element's in r²SCAN by under 1% on average. No larger cell was tried, and no second code has repeated a film.", "lab_check": "Against seven measured couplings of Zn, Ga and O in crystalline oxides and hydroxides, r²SCAN's median miss was 20%, which misses our bar of 15%, LAK's 20% and HSE06's 18%. r²SCAN's were 20 to 26% too small at three Ga, 43% at the one Zn, and up to 17% too large at three O. With semicore potentials, which we tried afterwards, its median miss was 18%. We found none at In or H, or in a film.", "series": "Quadrupole couplings: single H atoms in oxygen vacancies in amorphous In–Ga oxide (In:Ga = 3:1)", "cell": {"name": "cell 3, site 142", "atoms_with_no_defect": "In54 Ga18 O108", "side_Å": 13.35, "film's_density_g/cm³": 6.51}, "charge": "−1", "hydrogen_is": "H on metal", "metals_about_the_vacant_site_in_the_perfect_film": "InGa2", "atoms_within_4_Å_of_the_defect_or_described_below,_by_their_numbers_in_this_cell,_xyz_in_Å": "the vacant site: -0.98 0.61 0.38; H 179: 0.00 0.00 0.00; Ga 56: 0.82 1.26 0.37; Ga 70: -1.61 1.56 1.64; In 19: -2.58 1.03 -0.81; O 168: 0.22 1.71 2.22; O 104: 0.67 -2.34 -0.67; O 178: 1.51 0.66 -1.94; O 139: 2.50 0.46 0.68; In 13: 2.30 -1.05 -0.98; Ga 63: -1.07 -2.27 -1.11; O 80: -1.08 2.14 -1.94; O 98: -1.73 -0.78 -2.05; O 169: 0.74 3.01 -0.16; In 52: -0.22 0.36 -2.97; O 150: -2.40 0.62 3.08; O 110: -3.87 -0.43 0.09; In 49: -3.18 -1.13 1.87; O 92: -1.98 3.35 2.08; O 148: -2.23 -2.61 0.23; O 137: -3.91 2.54 -0.02; Ga 61: -0.22 3.86 -1.64", "about_this_form": ["In r²SCAN this form's highest filled level lies over the conduction edge or within 0.3 eV of it, so in a larger cell the band may take its electrons.", "Its H is bonded as at charge +1, and metals nearby trap the two further electrons. Except in Ga-rich films with no In, such forms nearly always lie over their site's form at +1 in HSE06, even with the Fermi level at the conduction edge."], "nuclei": [{"nucleus": "²H of atom 179", "is": "an H on metal", "neighbours_(and_how_many_O_each_metal_has)": "Ga at 1.55 Å (3 O); nearest O at 2.52 and 2.55 Å", "C_Q_MHz": {"r²SCAN": 0.076, "LAK": 0.08, "HSE06": 0.077}, "η": {"r²SCAN": 0.06, "LAK": 0.06, "HSE06": 0.05}}, {"nucleus": "¹⁷O of atom 178", "is": "the most changed O within 4 Å", "neighbours_(and_how_many_O_each_metal_has)": "In at 2.04 Å (5 O), In at 2.11 Å (6 O), In at 2.12 Å (6 O)", "from_the_defect_Å": 2.55, "in_the_perfect_film": "Ga at 1.98 Å (4 O), In at 2.07 Å (5 O), In at 2.17 Å (6 O), In at 2.29 Å (6 O)", "moved_from_there_Å": 0.31, "in_the_perfect_film_in_r²SCAN": {"C_Q_MHz": -1.98, "η": 0.42}, "C_Q_MHz": {"r²SCAN": 2.88, "LAK": 2.66, "HSE06": 3.07}, "η": {"r²SCAN": 0.38, "LAK": 0.45, "HSE06": 0.35}}, {"nucleus": "⁷¹Ga of atom 56", "is": "the nearest metal to an H on metal", "neighbours": "O at 1.82, 1.88 and 2.00 Å; H at 1.55 Å; nearest metal Ga at 2.76 Å", "from_the_defect_Å": 1.55, "in_the_perfect_film": "O at 1.81, 1.87, 1.88 and 1.98 Å; nearest metal Ga at 2.80 Å", "moved_from_there_Å": 0.3, "s_electrons_gained_in_r²SCAN": 0.07, "in_the_perfect_film_in_r²SCAN": {"C_Q_MHz": 22.6, "η": 0.72}, "C_Q_MHz": {"r²SCAN": -32.2, "LAK": -32.4, "HSE06": -33.2}, "η": {"r²SCAN": 0.7, "LAK": 0.71, "HSE06": 0.69}}, {"nucleus": "⁷¹Ga of atom 70", "is": "a metal with a share of the trapped electrons", "neighbours": "O at 1.88, 1.90 and 1.93 Å; nearest metal In at 2.69 Å", "from_the_defect_Å": 1.7, "in_the_perfect_film": "O at 1.82, 1.82, 1.83 and 1.84 Å; nearest metal Ga at 2.80 Å", "moved_from_there_Å": 0.37, "s_electrons_gained_in_r²SCAN": 0.13, "in_the_perfect_film_in_r²SCAN": {"C_Q_MHz": 14.4, "η": 0.14}, "C_Q_MHz": {"r²SCAN": -20.7, "LAK": -23.3, "HSE06": -22.6}, "η": {"r²SCAN": 0.44, "LAK": 0.41, "HSE06": 0.4}}], "other_atoms_within_4_Å": {"columns": "the atom (and its neighbours), its distance from the defect in Å, C_Q in MHz in the perfect film in r²SCAN, the same here in r²SCAN, LAK and HSE06, and η here in r²SCAN", "rows": ["In 19 (5 O, was 6 O) 2.04 134 -111 118 122 0.95", "O 168 (In2Ga2, was In2Ga) 2.46 1.58 -2.83 -2.59 -2.93 0.45", "O 104 (In2Ga) 2.52 5.23 5.20 4.72 5.43 0.36", "O 139 (In2Ga2, was InGa2) 2.63 -3.98 -2.32 -2.22 -2.36 0.22", "In 13 (6 O) 2.71 -184 -200 -199 -211 0.45", "Ga 63 (4 O) 2.75 20.6 19.8 19.8 20.4 0.59", "O 80 (In3Ga) 2.77 -2.90 -2.78 -2.69 -2.87 0.49", "O 98 (In3Ga) 2.80 -1.77 -1.49 -1.36 -1.61 0.50", "O 169 (InGa2) 3.00 4.05 4.50 4.19 4.71 0.81", "In 52 (5 O) 3.00 185 -177 -175 -185 0.88", "O 150 (In3Ga) 3.06 -1.82 2.99 2.82 2.99 0.32", "O 110 (In3) 3.08 5.74 5.31 4.87 5.56 0.33", "In 49 (6 O) 3.19 -280 -281 -278 -298 0.25", "O 92 (In2Ga) 3.37 4.52 3.75 3.47 4.07 0.43", "O 148 (InGa2) 3.44 6.07 6.03 5.67 6.22 0.16", "O 137 (In3) 3.53 5.73 5.52 5.00 5.81 0.72", "Ga 61 (5 O) 3.90 7.4 9.0 9.0 9.4 0.48"]}, "run_times": ["r²SCAN ground state, with core levels and field gradients, in VASP, 2 runs (180 atoms): 505 to 660 s each on 16 vCPUs (Intel Xeon).", "LAK ground state, with core levels and field gradients, in VASP (180 atoms): 718 s on 16 vCPUs (Intel Xeon).", "HSE06 ground state, with core levels and field gradients, in VASP (180 atoms): 3,527 s on 16 vCPUs (AMD EPYC)."]}